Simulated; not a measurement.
{"formula": "Hg4Te2SeS", "space_group": "I-42m", "property": "surface energy and work function", "of": {"face": "(0 0 1)", "terminations": ["half a plane of Hg, with SeS at 1.42 Å beneath it as cut", "half a plane of Hg, with 2 Te at 1.70 Å beneath it as cut"]}, "method": {"name": "r²SCAN+rVV10 on a slab", "program": "our DFT code", "known_error": "In our r²SCAN tests, work functions were 0.2 eV too low on average and up to 0.7 (37 faces of 16 crystals), and five elements' mean surface energies within 21% of measurement; compounds' are untested."}, "notes": ["The surface stress is rough: in our test on one face of a metal, it went from 0.8 to 1.9 N/m with the mesh and the thickness.", "The cut leaves half of one plane on each side, and a face that ends in a whole plane can have very different values.", "The cut breaks 5.1 Hg–Te (2.80 Å), 2.5 Hg–S (2.58 Å) and 2.5 Hg–Se (2.70 Å) bonds per nm², for the two new faces together.", "The slab's two sides differ, so its energy and stress are their means, and any pair of numbers is in the order of the terminations.", "The slab is bare and stoichiometric. A learned potential (PET-OMat) chose its cut and starting positions, from which r²SCAN+rVV10 relaxed it, with its middle held. A reconstruction may have been missed, and no other thickness was tried.", "The values leave out spin–orbit coupling."], "caution": "Some of these results are doubtful; see the notes after them.", "values": {"mean_surface_energy_J_per_m2": 0.24, "work_function_eV": null, "mean_tensile_surface_stress_averaged_over_directions_N_per_m": 0.2, "outer_atoms_move_out_from_slab_middle_A": [{"Hg": -1.19}, {"Hg": -1.47}]}, "structure": {"cell": {"a": 6.289, "c": 12.491}, "sites": [["Hg", "8i", 0.2425, 0.2425, 0.386], ["Te", "4d", 0, 0.5, 0.25], ["Se", "2a", 0, 0, 0], ["S", "2b", 0, 0, 0.5]], "relaxed_in": "r²SCAN+rVV10", "starting_structure": "a calculated one from the Alexandria database", "slab": {"atoms": 16, "thickness_A": 12.5, "surface_cell": {"a": 6.29, "b": 6.29, "gamma": 90.0}}}, "ground_state": {"method": "r²SCAN+rVV10", "program": "our DFT code", "energy_above_hull_meV_per_atom": 37, "magnetic_order": "none"}, "repeats": [{"of": "a slab", "report": ["Where the record gives no value, any figure that this repeat has for it isn't a value either.", "VASP repeated this slab, with its atoms where our DFT code left them. Its figures, with our DFT code's in brackets, are: surface energy 0.24 J/m² (0.24 J/m²); surface stress 0.2 N/m (0.2 N/m).", "The two codes' agreement wouldn't mend a figure that has failed a check.", "Its runs were for 2 slabs together."]}], "notes_on_the_results": {"notes": ["The crystal has next to no gap, but the slab has one of 0.82 eV, and its Fermi level is taken at the middle of that. So its levels are unreliable, and aren't given as values.", "Relaxing moves Hg atoms by up to 1.5 Å, so the values are of a face that has rearranged, and may no longer end as it was cut.", "The atoms of so soft a crystal can stay where the learned potential left them, with forces under the limit, so the outer atoms' moves are unsure.", "The remaining notes are on the crystal's structure and ground state.", "The ground state's bands, in r²SCAN+rVV10, touch or overlap only slightly, and that functional can close a real gap."]}, "run_times": {"this_property": ["The learned potential PET-OMat, first guess at the structure, which DFT may not use (8 atoms): 12 s on 4 vCPUs (Intel Xeon).", "The learned potential PET-OMat, screening and relaxations of candidate slabs, 3 runs (at most 112 atoms): from 38 s (1 face) to 4.5 min (13 faces) on 16 vCPUs, summing to 6.0 min.", "Our DFT code, r²SCAN+rVV10 relaxation in a fixed cell, 2 runs (cell with vacuum): 66 s (24 atoms, 25 k-points, 5 steps) and 3.8 min (40 atoms, 18 k-points, 8 steps) on 16 vCPUs (AMD EPYC).", "Our DFT code, r²SCAN+rVV10 relaxation in a fixed cell (16 atoms, 36 k-points, cell with vacuum, 5 steps): 3.3 min on 4 vCPUs (AMD EPYC 7R43).", "Our DFT code, r²SCAN+rVV10 single point, 2 runs (cell with vacuum): 77 s (24 atoms, 64 k-points) and 2.8 min (40 atoms, 36 k-points) on 16 vCPUs (AMD EPYC).", "Our DFT code, r²SCAN+rVV10 single point, 4 runs: from 69 s (8 atoms, 891 k-points) to 3.9 min (16 atoms, 81 k-points, cell with vacuum) on 4 vCPUs, summing to 10 min.", "Our DFT code, r²SCAN+rVV10 single point with band energies, 2 runs (cell with vacuum): 92 s (24 atoms, 64 k-points, bands at 13 k-points) and 4.1 min (40 atoms, 36 k-points, bands at 14 k-points) on 16 vCPUs (AMD EPYC).", "Our DFT code, r²SCAN+rVV10 single point with band energies (16 atoms, 81 k-points, bands at 13 k-points, cell with vacuum): 4 s on one H100 GPU.", "Together these used 6.4 vCPU-hours and 4 s of an H100.", "These runs were for 3 cuts of its faces together."]}}